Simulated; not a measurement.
{"material": "amorphous SiO₂/largely crystalline HfO₂ with an oxide layer of 75% Ra and 25% Ta", "family": "dipole layers between amorphous silica and largely crystalline hafnia", "design": {"dopant": "Ra", "codopant": "Ta", "share": 25}, "added_cations_1e14_per_cm2": {"Ra": 5.44, "Ta": 1.81}, "method": "Learned potentials made this structure. NEP89 quenched the two films, and PET-MAD relaxed them, and then, with every mass set to 25 u, melted the middle of the stack at 5000 K, held it at 3200 K for 4.5 ps, cooled it to 1400 K in 9 ps and then to 100 K, and relaxed it. r²SCAN in our DFT code at 500 eV (PAW, Γ point, dipole correction) then relaxed it for up to 12 steps, towards 0.12 eV/Å. Atoms tagged 0 stayed where the potentials put them, and those tagged 2 moved as one body. The undoped stacks' and crystalline oxides' values were calculated beforehand in our DFT code, with the same PAW files. A threshold shift is the vacuum step of a blank, which is the same stack with a layer of HfO₂, less this stack's.", "check_against_measurements": {"summary": "This method missed its check against measured shifts twice. At first, against the stack with no layer, only three of La, Al, Y, Mg and Sc had the right sign, where four were asked. The blank was brought in after that, and Ti, Ta, Sr and three lanthanides were tried, the last with Y standing in for them in the melt. Differences between layers were then 0.32 V off (root mean square), where 0.25 was allowed and predicting no change gives 0.44. Against the blank, ten of the 11 shifts were too negative, and two of the three measured as positive weren't reproduced. The most negative shift was about twice the largest reported for it, and for the four new elements with negative measured shifts, differences were no better than predicting none. So the check supports a large change's direction, and not its size. Most measured doses are unknown, and two values are inferred from abstracts. The other elements, and the gap, thickness and energy, are unchecked.", "properties": {"threshold shift": {"bar": "missed, with differences between layers 0.32 V off, where 0.25 was allowed and predicting no change gives 0.44, and two of three measured positive shifts not reproduced", "least_change_taken_as_resolved": "0.75 V"}}}, "limits": "There is no silicon channel, gate metal or fixed charge, and the layer was put at the interface by hand. The potentials have no explicit long-range electrostatics. PET-MAD's energies favour large dipoles more than r²SCAN's do, so it probably exaggerates differences between layers. The slab's free faces can set its gap. The melt's height is fixed by an assumed volume for each oxide, which the added thickness mostly repeats.", "zero_of_the_shifts": "The blank only adds HfO₂ to HfO₂, which should shift nothing, yet its vacuum step lies 0.26 ± 0.05 V from that of the stack with no layer, for an unknown cause. So the zero of these shifts is unsure by about that much, and those from the blank were mostly more negative than the measured ones.", "cells": 128, "threshold_shift_V": {"mean": -0.951, "standard_error": 0.089}, "added_thickness_angstrom": {"mean": 3.65, "standard_error": 0.025}, "slab_gap_r2SCAN_plus_HSE06_opening_eV": {"mean": 4.552, "standard_error": 0.048}, "energy_per_cation_from_crystalline_oxide_eV": {"mean": -1.157, "standard_error": 0.034}, "single_cells_shifts_V": [-0.39, -1.19, -1.32, -0.65, -2.55, 0.83, -1.79, -1.3, -0.64, -0.91, -2.5, 0.19, -0.82, -2.29, -0.92, -1.12, -1.83, -0.73, -1.33, 0.53, -2.14, -0.79, -0.93, 0.13, -1.45, -0.64, -2.08, -3.34, -0.87, -0.15, -2.44, -1.25, -1.73, -2.7, -0.64, -2.11, 0.16, 0.76, -0.13, -0.7, -0.9, 0.17, -1.83, -2.46, -1.69, 0.02, -2.62, -0.83, 1.03, 0.16, -0.58, -1.52, -2.21, -0.57, -0.45, -0.35, 0.68, -1.16, -1.1, -0.5, -0.31, -0.7, 0.81, -1.04, -1.22, -1.37, -1.12, -0.49, -1.83, -2.1, -1.87, 0.72, -0.42, 0.68, -0.47, -1.64, -1.26, -1.66, -1.81, -1.21, -2.04, 0.12, -0.53, -0.19, 0.02, -1.96, -1.23, 0.48, 0.23, -0.91, -0.02, -0.79, 0.06, -1.08, -0.04, -0.98, -2.06, -2.5, -2.17, -0.19, -1.44, -2.78, -0.69, -0.25, 0.62, -0.79, -2.87, 1.49, -2.5, -1.33, -2.23, -2.29, -1.74, -2.31, 0.28, 0.44, -0.45, -1.54, -1.92, 0.03, -2.01, 1.16, -0.93, -0.27, -1.18, -0.81, -0.52, -0.28], "report": "Means over 128 cells, each ± its standard error. Of its oxygens, 30% also bind Si and 64% Hf. Its depths have a standard deviation of 2.0 Å.\nTa: effective coordination number 4.5, with Ta–O bonds of 1.91 Å. Of its oxygens, 27% also bind Si and 44% Hf. Its depths have a standard deviation of 1.7 Å.\nAgainst the stack with no layer, Si–O–Si bridges change by +0.6 ± 0.2 a cell, and oxygens on just one Si by −1.1 ± 0.3. Against the blank, whose HfO₂ itself opens about two bridges, they change by +2.6 ± 0.1 and −5.2 ± 0.3.\nThickness added to the stack with no layer: +3.65 ± 0.03 Å. The melt was held 3.40 Å taller, by an assumed 46.9 Å³ for each added cation with its oxygen, so this thickness mostly repeats an input.\nGap of the whole slab: 4.55 ± 0.05 eV, against 5.09 in the blank. It is r²SCAN's mean of 3.58 eV, plus the 0.97 eV that HSE06 adds in 4 of the cells.\nIn r²SCAN the highest filled state lies 94% on O, with 18% in the two unmelted outer layers. In r²SCAN the lowest empty state lies 52% on O, 23% on Hf, 9% on Ta, 8% on Si, 8% on Ra, with 39% in the two unmelted outer layers. A state's shares are as our DFT code divides it among the atoms, and another division would give other shares.\nEnergy to take in a cation from RaO (space group 225, relaxed in r²SCAN in VASP) and Ta₂O₅ (space group 15, relaxed in r²SCAN in VASP): −1.16 ± 0.03 eV. It includes what the fast quench leaves in the glass.\nr²SCAN's root mean square force on the melted atoms was 0.49 eV/Å before it relaxed them. The largest force left in a cell has a median of 0.11 eV/Å, and is at most 2.91.", "run_times": ["melt and quench of 2 cells with the learned potential PET-MAD, 64 runs (163 atoms): 2,093 to 5,482 s each on 4 vCPUs (AMD EPYC, Intel Xeon).", "r²SCAN relaxation in our DFT code, 128 runs (163 atoms): 359 to 2,235 s each on 16 vCPUs (AMD EPYC, Intel Xeon).", "HSE06 single point in our DFT code, 4 runs (163 atoms): 521 to 1,198 s each on 16 vCPUs (AMD EPYC, Intel Xeon)."]}